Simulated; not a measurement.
{"property": "migration barrier of a dopant or an impurity", "host": "Al2O3", "host_structure": "θ-phase", "guest": "Zn", "defect": "interstitial Zn", "charge": 2, "unpaired_electrons": 0, "choice_of_charge": "A rough first look in r²SCAN tried the charges +2 and 0. This one was taken as the lowest of those over part of the gap. It needn't be the stable one at a given Fermi level.", "definition": "The highest point of the lowest path that was found on which the guest can travel without end in at least one direction, counted from the defect's lowest form (a form is a relaxed local minimum), at a fixed charge and spin. As for diffusion in equilibrium, the path needn't pass through that form, though a guest that starts there has to get out of it first. The guest may take a host atom's site while that atom stays beside it (within 3.3 Å for the lowest form, unless the path has a lower one, and about 4.7 Å on the way, or 0.3 Å more in the larger cell). It leaves out the energy to form the defect, and any trapping at others.", "method": "Plane-wave PAW DFT in our DFT code, on the host's r²SCAN lattice, with the supercell fixed and all atoms free. Forms were relaxed from many starts and joined by climbing-image elastic bands, in r²SCAN at 420 eV, in 100 sites with one mean-value k-point. The search then went on from its low forms and hops in 240 sites with the Γ point. In all it took 132 relaxations and 104 bands in r²SCAN. r²SCAN's barrier is from single points on the deciding structures, at 520 eV with one mean-value k-point. HSE06's adds to each of those the change from r²SCAN to HSE06 in the 100-site cell, where both relaxed the forms and the bands. HSE06 had no search of its own. The barrier has no spin polarisation. Single points at 420 eV, with the searches' k-points, then tested the lowest form and the highest saddle against r²SCAN's triplet and, if that lay under 2.5 eV above, against a start with opposite spins. Warnings about magnetism can come from those. A charged cell has a uniform background, and no correction, which would nearly cancel in a barrier. There is no zero-point, thermal, spin–orbit or added dispersion term.", "known_errors": "Against measured barriers of interstitials, r²SCAN missed 13 in covalent semiconductors, mostly silicon, by 0.11 eV on average (at worst 0.75 too low); 5 of H, Li and He in TiO₂, SnO₂ and In₂O₃ by 0.42 eV on average (at worst 1.15 too low); and 10 loosely measured ones, most in nitrides, by 0.43 eV on average (at worst 1.15 too low). HSE06 did about as well. None was of a halogen or in HfO₂, ZrO₂ or Al₂O₃, and a measured barrier can include trapping or be along a harder direction. The search can miss a lower form or path. A second one, with other random starts and twice the effort, moved 3 of 97 barriers by over 0.1 eV. VASP, on the same structures, came within 0.02 eV of 18 r²SCAN barriers of closed-shell defects in hosts with a gap, on average, and 0.11 at worst.", "migration_barrier_eV": {"r2SCAN": 0.88, "HSE06": 1.0}, "r2SCAN_barrier_is_for_travel": "along [0 1 0]", "directions": {"about": "These are r²SCAN's as relaxed, and those by extent count from form A. Directions and planes are in the conventional cell, and stand for their equivalents, which together may span more dimensions than one path does. All but the lowest had a lighter search, and so are upper bounds.", "r2SCAN_barriers_by_extent_of_travel_eV": {"along [0 1 0]": 0.88, "within the (2 0 -1) plane": 1.59, "in all three dimensions": 2.05}}, "path": {"about": "Structures and energies here are r²SCAN's as relaxed, before the final single points, and energies count from form A. A letter stands for all of a form's copies by symmetry, and a hop may be taken either way. Up to five of the lowest forms are listed, with those on the path. Other atoms than those named may lie well off their sites.", "forms": {"A": {"r2SCAN_energy_eV": 0.0, "is": "Zn between the sites. Nearest to the guest are 4 O at 1.81 to 2.01 Å."}, "B": {"r2SCAN_energy_eV": 0.26, "is": "Zn between the sites. Nearest to the guest are 4 O at 1.75 to 2.04 Å."}, "C": {"r2SCAN_energy_eV": 0.55, "is": "Zn 1.0 Å from a site of Al, with a displaced Al atom 2.6 Å from it. Nearest to the guest are 3 O at 1.81 to 1.90 Å and 1 O at 2.23 Å."}, "D": {"r2SCAN_energy_eV": 0.59, "is": "Zn between the sites. Nearest to the guest are 3 O at 1.80 to 1.89 Å and 1 O at 2.14 Å."}, "E": {"r2SCAN_energy_eV": 0.63, "is": "Zn between the sites, with a displaced Al atom 2.5 Å from it. Nearest to the guest are 3 O at 1.81 to 1.94 Å and 2 O at 2.14 Å."}}, "hops": [{"hop": 1, "between": ["D", "A"], "largest_moves": "Al by 1.2 Å and Zn by 0.6 Å", "r2SCAN_energies_along_it_eV": [0.59, 0.66, 0.38, 0.1, 0.0]}, {"hop": 2, "between": ["D", "D"], "largest_moves": "Zn by 1.5 Å", "r2SCAN_energies_along_it_eV": [0.59, 0.7, 0.88, 0.7, 0.59], "is_the_highest": true}], "a_sequence_of_hops_that_repeats": [1, 2, 1], "at_the_highest_saddle": "Nearest to the guest are 2 O at 1.77 Å."}, "r2SCAN_as_relaxed_by_sites_in_the_supercell_eV": {"100": 0.84, "240": 0.88, "100, for the larger cell's form and saddle": 0.84}, "structures": {"about": "The cells are the host's r²SCAN ones. The atoms are those within 4.5 Å of the guest, in Å from it, as r²SCAN relaxed them. The saddle needn't lie beside the lowest form.", "space_group": "C2/m (12)", "conventional_cell_ang": [[11.807, 0.0, 0.0], [0.0, 2.909, 0.0], [-1.365, 0.0, 5.451]], "supercell_ang": [[2.729, 8.728, -10.903], [2.729, -8.728, -10.903], [-13.171, 0.0, 5.451]], "lowest_form": ["Zn 0.00 0.00 0.00", "O 1.19 -0.01 -1.37", "O -0.07 -0.01 1.85", "O -1.43 1.40 -0.08", "O -1.43 -1.41 -0.08", "Al -1.96 -0.01 1.35", "Al 2.56 -0.01 -0.24", "O 2.42 1.44 0.72", "O 2.42 -1.45 0.72", "Al -1.86 1.46 -1.82", "Al -1.86 -1.47 -1.82", "Al 1.42 2.86 0.46", "Al 1.36 1.49 -2.52", "Al 1.35 -1.51 -2.52", "Al 1.42 -2.88 0.46", "O 1.05 2.85 -1.27", "O 1.05 -2.86 -1.27", "O 0.10 2.86 1.68", "O 0.10 -2.88 1.68", "O -0.50 1.42 -3.01", "O -0.50 -1.44 -3.01", "Al -0.05 1.44 3.09", "Al -0.05 -1.45 3.09", "O -2.77 -0.01 -2.08", "O -1.96 1.49 2.46", "O -1.96 -1.51 2.46", "Al -1.72 2.93 1.09", "Al -1.72 -2.94 1.09", "O -3.64 -0.01 0.74", "O 3.23 1.36 -1.99", "O 3.23 -1.38 -1.99", "O 1.80 1.45 3.37", "O 1.50 -0.01 -3.80", "O 1.80 -1.47 3.37", "O -0.39 -0.01 4.24", "O 4.40 -0.01 -0.10", "Al -0.37 -0.01 -4.41"], "highest_saddle": ["Zn 0.00 0.00 0.00", "O 1.51 -0.79 -0.50", "O -1.51 0.79 0.50", "O -0.35 0.66 -2.23", "O 0.35 -0.66 2.23", "Al -1.92 0.78 -1.31", "Al 1.92 -0.78 1.31", "O -1.22 -2.07 0.57", "O 1.22 2.07 -0.57", "Al 1.69 0.76 -1.85", "Al -1.69 -0.76 1.85", "Al -1.66 -2.20 -1.15", "Al 1.66 2.20 1.15", "O -2.63 -0.77 -1.45", "O 2.63 0.77 1.45", "O -0.29 -2.15 -2.30", "O 0.29 2.15 2.30", "Al 1.59 -2.26 -1.76", "Al -1.58 2.26 1.76", "O 1.70 -0.71 -3.06", "O -1.70 0.71 3.06", "Al -0.17 -0.74 -3.70", "Al 0.17 0.74 3.70", "O -3.44 -0.73 1.41", "O 3.44 0.73 -1.41", "O -2.64 2.31 -1.46", "O 2.64 -2.31 1.46", "O 1.22 -3.64 -0.59", "O -1.22 3.64 0.59", "O 1.68 2.17 -3.09", "O -1.68 -2.17 3.09", "Al 1.61 -3.68 1.11", "Al -1.61 3.68 -1.11", "O 3.40 -2.21 -1.41", "O -3.40 2.21 1.41", "Al -1.52 -3.64 1.72", "Al 1.52 3.64 -1.72", "O -0.30 3.60 -2.34", "O 0.30 -3.60 2.35", "Al -0.17 2.21 -3.74", "Al 0.17 -2.21 3.74"]}, "warnings_in_any_run_including_those_set_aside": {"cutoff_below_recommended": "The cutoff of 420 eV is below the recommended 500 eV.", "neb_end_point": "The last end point is at least 0.701 eV higher than another geometry on the same side of the energy maximum, so the barrier from this end point is underestimated.", "barrier_in_doubt": "Irregular forces or failed SCFs left it unclear whether the highest-energy image is a first-order saddle point.", "lost_moment": "An atom or the cell lost its initial magnetic moment."}, "run_times": ["a first look at one charge, with several r²SCAN relaxations side by side, in our DFT code (101 atoms): 116 s on 16 vCPUs (AMD EPYC).", "a stretch of the search, which is many r²SCAN relaxations and elastic bands, in our DFT code, 2 runs (101 to 241 atoms): 2,921 to 5,246 s each on 16 vCPUs (AMD EPYC).", "r²SCAN single point, in our DFT code, 2 runs (101 atoms): 15 to 16 s each on 16 vCPUs (AMD EPYC).", "r²SCAN single point, at the higher cutoff and on the finer mesh, in our DFT code, 3 runs (241 atoms): 27 to 42 s each on 16 vCPUs (AMD EPYC).", "relaxations in r²SCAN and then in HSE06, in our DFT code (101 atoms): 50 s on 16 vCPUs (AMD EPYC).", "elastic bands in r²SCAN and then in HSE06, with their ends' relaxations, in our DFT code, 2 runs (101 atoms): 213 to 285 s each on 16 vCPUs (AMD EPYC).", "HSE06 single point, in our DFT code (101 atoms): 28 s on 16 vCPUs (AMD EPYC).", "r²SCAN single points that test a closed shell against spin-polarised states, in our DFT code, 3 runs (101 to 241 atoms): 38 to 88 s each on 16 vCPUs (AMD EPYC)."]}